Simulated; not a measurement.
{"formula": "LuIr", "space_group": "Pm-3m", "property": "magnetic order and moments", "units": {"net spin moment": "μB per formula unit", "spin moment of Ir": "μB"}, "notes": ["An atom's calculated moment is the spin within a sphere whose radius is about 0.4 of its shortest bond. That isn't what is measured: in an ionic crystal it leaves out part of the ion's spin, a tenth in one test. So no difference from a measured moment is worked out.", "The measured volume is a single paper's, mostly at room temperature, and other papers' can differ from it by 1 or 2%.", "A ground state's magnetic order is among collinear orders.", "A ground state's net spin moment is of the spins alone.", "A ground state's spin moment of Ir is of the spin within an atomic sphere.", "A hybrid's magnetic order is among a few collinear orders from r²SCAN's search.", "The starting structure is a measured one from the Crystallography Open Database, with 2 atoms in the primitive cell.", "Each ground state has the lowest of a few collinear magnetic orders, which needn't be the real crystal's.", "A method without structure_from relaxed the crystal itself. Its time sums all of its runs on this crystal, with any search of magnetic orders. A method with structure_from starts from that ground state, whose runs its time leaves out, and so does one with relaxed_again_from, which then relaxes the crystal by its own method. Runs on elements and free atoms, which many crystals share, are mostly left out too. Machines differ, so like runs' times can differ severalfold. K-points are counted before symmetry."], "calculated": {"the local density approximation": [{"method": "LDA", "program": "our DFT code", "values": {"magnetic order": "none", "net spin moment": 0.0, "spin moment of Ir": 0.0}, "volume_above_measured_percent": -4.5, "vCPU_hours": 0.04, "longest_run": "Our DFT code, LDA relaxation (2 atoms, 5,488 k-points, 4 steps): 15 s on 4 vCPUs (AMD EPYC)"}], "GGAs": [{"method": "AM05", "program": "VASP 6.6.1", "values": {"magnetic order": "none", "net spin moment": 0.0, "spin moment of Ir": 0.0}, "volume_above_measured_percent": -1.8}, {"method": "BLYP", "program": "our DFT code", "values": {"magnetic order": "none", "net spin moment": 0.0, "spin moment of Ir": 0.0}, "volume_above_measured_percent": 7.3, "vCPU_hours": 0.12, "longest_run": "Our DFT code, BLYP relaxation (2 atoms, 2,916 k-points, spin-polarised, 6 steps): 41 s on 4 vCPUs (AMD EPYC)"}, {"method": "PBE", "program": "VASP 6.6.1", "values": {"magnetic order": "none", "net spin moment": 0.0, "spin moment of Ir": 0.0}, "volume_above_measured_percent": 2.9}, {"method": "PBE", "program": "our DFT code", "values": {"magnetic order": "none", "net spin moment": 0.0, "spin moment of Ir": 0.0}, "volume_above_measured_percent": 2.5, "vCPU_hours": 0.1, "longest_run": "Our DFT code, PBE relaxation (2 atoms, 2,916 k-points, spin-polarised, 5 steps): 34 s on 4 vCPUs (Intel Xeon)"}, {"method": "PBEsol", "program": "our DFT code", "values": {"magnetic order": "none", "net spin moment": 0.0, "spin moment of Ir": 0.0}, "volume_above_measured_percent": -1.8, "vCPU_hours": 0.091, "longest_run": "Our DFT code, PBEsol relaxation (2 atoms, 2,916 k-points, spin-polarised, 5 steps): 27 s on 4 vCPUs (Intel Xeon)"}, {"method": "PBEsol", "program": "VASP 6.6.1", "values": {"magnetic order": "none", "net spin moment": 0.0, "spin moment of Ir": 0.0}, "volume_above_measured_percent": -1.5}, {"method": "revPBE", "program": "our DFT code", "values": {"magnetic order": "none", "net spin moment": 0.0, "spin moment of Ir": 0.0}, "volume_above_measured_percent": 4.3, "vCPU_hours": 0.11, "longest_run": "Our DFT code, revPBE relaxation (2 atoms, 2,916 k-points, spin-polarised, 6 steps): 37 s on 4 vCPUs (Intel Xeon)"}, {"method": "RPBE", "program": "our DFT code", "values": {"magnetic order": "none", "net spin moment": 0.0, "spin moment of Ir": 0.0}, "volume_above_measured_percent": 5.0, "vCPU_hours": 0.11, "longest_run": "Our DFT code, RPBE relaxation (2 atoms, 2,916 k-points, spin-polarised, 6 steps): 37 s on 4 vCPUs (Intel Xeon)"}], "GGAs with dispersion forces": [{"method": "BEEF-vdW", "program": "VASP 6.6.1", "values": {"magnetic order": "none", "net spin moment": 0.0, "spin moment of Ir": 0.0}, "volume_above_measured_percent": 3.7}, {"method": "optB86b-vdW", "program": "VASP 6.6.1", "values": {"magnetic order": "none", "net spin moment": 0.0, "spin moment of Ir": 0.0}, "volume_above_measured_percent": 0.0}, {"method": "optB88-vdW", "program": "VASP 6.6.1", "values": {"magnetic order": "none", "net spin moment": 0.0, "spin moment of Ir": 0.0}, "volume_above_measured_percent": 1.8}, {"method": "PBE+D3", "program": "our DFT code", "values": {"magnetic order": "none", "net spin moment": 0.0, "spin moment of Ir": 0.0}, "volume_above_measured_percent": -0.8, "vCPU_hours": 0.076, "longest_run": "Our DFT code, PBE+D3 relaxation (2 atoms, 2,916 k-points, spin-polarised, 4 steps): 23 s on 4 vCPUs (AMD EPYC)"}, {"method": "rev-vdW-DF2", "program": "VASP 6.6.1", "values": {"magnetic order": "none", "net spin moment": 0.0, "spin moment of Ir": 0.0}, "volume_above_measured_percent": 0.4}, {"method": "revPBE+D3", "program": "our DFT code", "values": {"magnetic order": "none", "net spin moment": 0.0, "spin moment of Ir": 0.0}, "volume_above_measured_percent": -1.9, "vCPU_hours": 0.084, "longest_run": "Our DFT code, revPBE+D3 relaxation (2 atoms, 2,916 k-points, spin-polarised, 5 steps): 31 s on 4 vCPUs (Intel Xeon)"}, {"method": "rVV10", "program": "VASP 6.6.1", "values": {"magnetic order": "none", "net spin moment": 0.0, "spin moment of Ir": 0.0}, "volume_above_measured_percent": 4.8}, {"method": "vdW-DF-cx", "program": "VASP 6.6.1", "values": {"magnetic order": "none", "net spin moment": 0.0, "spin moment of Ir": 0.0}, "volume_above_measured_percent": -1.4}, {"method": "vdW-DF2", "program": "VASP 6.6.1", "values": {"magnetic order": "none", "net spin moment": 0.0, "spin moment of Ir": 0.0}, "volume_above_measured_percent": 10.6}, {"method": "vdW-DF3-opt2", "program": "VASP 6.6.1", "values": {"magnetic order": "none", "net spin moment": 0.0, "spin moment of Ir": 0.0}, "volume_above_measured_percent": 0.0}], "meta-GGAs": [{"method": "LAK", "program": "VASP 6.6.1", "qualified_as": {"net spin moment": "in its own antiferromagnetic order"}, "values": {"magnetic order": "antiferromagnetic", "net spin moment": 0.0, "spin moment of Ir": 0.47}, "volume_above_measured_percent": 4.9}, {"method": "MS2", "program": "VASP 6.6.1", "values": {"magnetic order": "none", "net spin moment": 0.0, "spin moment of Ir": 0.0}, "volume_above_measured_percent": -1.3}, {"method": "OFR2", "program": "VASP 6.6.1", "values": {"magnetic order": "none", "net spin moment": 0.0, "spin moment of Ir": 0.0}, "volume_above_measured_percent": -1.2}, {"method": "r²SCAN", "program": "our DFT code", "values": {"magnetic order": "none", "net spin moment": 0.0, "spin moment of Ir": 0.0}, "volume_above_measured_percent": 0.3, "vCPU_hours": 0.38, "longest_run": "Our DFT code, r²SCAN relaxation (2 atoms, 5,488 k-points, spin-polarised, 4 steps): 2.9 min on 4 vCPUs (AMD EPYC 7R43)"}, {"method": "r²SCAN", "program": "VASP 6.6.1", "qualified_as": {"magnetic order": "with moments that are too faint to trust"}, "values": {"magnetic order": "ferromagnetic", "net spin moment": 0.06, "spin moment of Ir": 0.1}, "volume_above_measured_percent": 0.8}, {"method": "r²SCAN", "program": "ABINIT 10.8.3", "values": {"magnetic order": "none", "net spin moment": 0.0, "spin moment of Ir": 0.0}, "volume_above_measured_percent": 1.4}, {"method": "r²SCAN+D3", "program": "our DFT code", "values": {"magnetic order": "none", "net spin moment": 0.0, "spin moment of Ir": 0.0}, "volume_above_measured_percent": -1.1, "vCPU_hours": 0.35, "longest_run": "Our DFT code, r²SCAN+D3 relaxation (2 atoms, 5,488 k-points, spin-polarised, 4 steps): 79 s on 4 vCPUs (AMD EPYC)"}, {"method": "r²SCAN+D4", "program": "our DFT code", "values": {"magnetic order": "none", "net spin moment": 0.0, "spin moment of Ir": 0.0}, "volume_above_measured_percent": -0.7, "vCPU_hours": 0.34, "longest_run": "Our DFT code, r²SCAN+D4 relaxation (2 atoms, 5,488 k-points, spin-polarised, 4 steps): 1.7 min on 4 vCPUs (Intel Xeon)"}, {"method": "r²SCAN+rVV10", "program": "our DFT code", "values": {"magnetic order": "none", "net spin moment": 0.0, "spin moment of Ir": 0.0}, "volume_above_measured_percent": -1.0, "vCPU_hours": 0.38, "longest_run": "Our DFT code, r²SCAN+rVV10 relaxation (2 atoms, 2,916 k-points, spin-polarised, 5 steps): 71 s on 4 vCPUs (Intel Xeon)"}, {"method": "SCAN", "program": "VASP 6.6.1", "values": {"magnetic order": "none", "net spin moment": 0.0, "spin moment of Ir": 0.0}, "volume_above_measured_percent": -1.7}], "hybrid functionals": [{"method": "B3LYP", "program": "our DFT code", "qualified_as": {"magnetic order": "its energy against the other sort of order wasn't established"}, "values": {"magnetic order": "ferromagnetic", "net spin moment": 0.14, "spin moment of Ir": 0.2}, "volume_above_measured_percent": 5.0, "vCPU_hours": 4.2, "longest_run": "Our DFT code, B3LYP relaxation (2 atoms, 1,372 k-points, spin-polarised, 5 steps): 7.0 min on 16 vCPUs (AMD EPYC)"}, {"method": "HSE06", "program": "VASP 6.6.1", "values": {"magnetic order": "none", "net spin moment": 0.0, "spin moment of Ir": 0.0}, "volume_above_measured_percent": 1.4}, {"method": "HSE06+D3", "program": "our DFT code", "values": {"magnetic order": "none", "net spin moment": 0.0, "spin moment of Ir": 0.0}, "volume_above_measured_percent": -3.5, "vCPU_hours": 7.2, "longest_run": "Our DFT code, HSE06+D3 relaxation (2 atoms, 1,372 k-points, spin-polarised, 5 steps): 14 min on 16 vCPUs (Intel Xeon)"}, {"method": "HSEsol", "program": "our DFT code", "values": {"magnetic order": "none", "net spin moment": 0.0, "spin moment of Ir": 0.0}, "volume_above_measured_percent": -1.8, "vCPU_hours": 2.9, "longest_run": "Our DFT code, HSEsol relaxation (2 atoms, 1,372 k-points, spin-polarised, 5 steps): 5.4 min on 16 vCPUs (AMD EPYC)"}, {"method": "PBE0", "program": "our DFT code", "values": {"magnetic order": "none", "net spin moment": 0.0, "spin moment of Ir": 0.0}, "volume_above_measured_percent": 1.0, "vCPU_hours": 2.0, "longest_run": "Our DFT code, r²SCAN relaxation (2 atoms, 5,488 k-points, spin-polarised, 4 steps): 2.9 min on 4 vCPUs (AMD EPYC 7R43)"}, {"method": "r²SCAN0", "program": "our DFT code", "qualified_as": {"magnetic order": "its energy against the other sort of order wasn't established"}, "values": {"magnetic order": "ferromagnetic", "net spin moment": 0.08, "spin moment of Ir": 0.28}, "volume_above_measured_percent": 0.1, "vCPU_hours": 2.5, "longest_run": "Our DFT code, r²SCAN0 relaxation (2 atoms, 1,372 k-points, spin-polarised, 4 steps): 3.3 min on 16 vCPUs (AMD EPYC)"}, {"method": "r²SCANh", "program": "our DFT code", "qualified_as": {"magnetic order": "its energy against the other sort of order wasn't established"}, "values": {"magnetic order": "ferromagnetic", "net spin moment": 0.11, "spin moment of Ir": 0.22}, "volume_above_measured_percent": 0.3, "vCPU_hours": 2.0, "longest_run": "Our DFT code, r²SCAN relaxation (2 atoms, 5,488 k-points, spin-polarised, 4 steps): 2.9 min on 4 vCPUs (AMD EPYC 7R43)"}]}, "without_a_value": [{"methods": ["revTPSS in VASP"], "why": "Our set-up doesn't run it."}, {"methods": ["r²SCAN-L in VASP"], "why": "Our set-up doesn't run it."}]}